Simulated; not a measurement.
{"formula": "Ca3Fe2Si3O12", "space_group": "Ia-3d", "property": "band gap and magnetic moments under pressure", "method": {"name": "r²SCAN+U (U = 2.5 eV on Fe), from cells of slightly less and more volume with the shape and atoms relaxed, at 0 K", "program": "dft", "known_error": "In our tests of r²SCAN on nine mostly stiff crystals without moments, the gap's dE/d ln V was on average 1.0 eV from the measured one and its dE/dP 7 meV per GPa, though a soft crystal's error per GPa can be many times that, and those tests say nothing of a magnet's slopes."}, "notes": ["The remaining notes are on the crystal's structure and ground state.", "In our tests on oxides, the gap in r²SCAN with a U missed measured ones by 0.5 eV on average, and was about as often too wide as too narrow.", "r²SCAN+U can choose the wrong magnetic order, or give one to a crystal that really has none."], "structure": {"cell": {"a": 12.071}, "sites": [["Ca", "24c", 0.125, 0, 0.25], ["Fe", "16a", 0, 0, 0], ["Si", "24d", 0.375, 0, 0.25], ["O", "96h", 0.0395, 0.049, 0.6558]], "relaxed_in": "r²SCAN+U (U = 2.5 eV on Fe)", "starting_structure": "a measured one from the Crystallography Open Database"}, "values": {"gap_slope_with_pressure_meV_per_GPa": 9.8, "gap_slope_with_log_volume_eV": -1.52, "least_direct_gap_slope_with_log_volume_eV": -1.54, "log_moment_slope_with_log_volume": 0.01, "hydrostatic_bulk_modulus_GPa": 155}, "measured": ["Measured: bulk modulus 159 GPa (garnet, 300 K, natural sample, K' fixed at 4, high-pressure compression).", "Measured: bulk modulus 159 GPa (andradite (garnet), single crystal, single-crystal X-ray diffraction).", "Measured: bulk modulus 157 GPa (andradite, garnet, single crystal, 298 K, adiabatic, 96 mol% andradite)."], "ground_state": {"method": "r²SCAN+U", "program": "dft", "energy_above_hull_meV_per_atom": 0, "band_gap_eV": 2.85, "magnetic_order": "antiferromagnetic"}, "notes_on_the_results": {"notes": ["With 2% less and more volume (steps of 0.02 in ln V), and the shape and atoms relaxed, in the same magnetic order, the pressure changes by +3.24 and −2.96 GPa, which is a bulk modulus of 155 GPa.", "The r²SCAN+U gap changes by +28 meV when squeezed and by −33 meV when stretched, so dE/d ln V is −1.52 eV and dE/dP is 9.8 meV per GPa.", "The least direct gap changes by +28 meV when squeezed and by −33 meV when stretched, so its dE/d ln V is −1.54 eV and its dE/dP is 9.9 meV per GPa.", "The integral of the spin density's size, which is 0.50 μB per atom, changes by −0.01% when squeezed and by +0.01% when stretched, so d ln m/d ln V is 0.01."]}, "run_times": {"this_property": ["r²SCAN+U relaxation in a fixed cell, 3 runs (160 atoms, 3×3×3 k-mesh, spin-polarised): from 2.5 min (4 steps) to 5.5 min (5 steps) on 16 vCPUs (AMD EPYC), summing to 12 min.", "r²SCAN+U single point with band energies, 3 runs (160 atoms, 3×3×3 k-mesh, bands at 21 k-points, spin-polarised): 8.2 to 11 min each on 16 vCPUs (AMD EPYC), summing to 29 min.", "Together these used 11 vCPU-hours."]}}